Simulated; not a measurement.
{"formula": "LiFe2Br8", "space_group": "P-1", "property": "refractive index and optical absorption", "method": {"name": "r²SCAN+U+rVV10 by independent particles, moved to HSE06's gap, without excitons, local fields, phonons or spin–orbit coupling", "program": "dft", "known_error": "We have no test on magnets, and in our tests on 54 other crystals with direct gaps over 1.2 eV, it missed the refractive index measured below the gap by 3% on average."}, "notes": ["Those differ slightly, which adds to the error of any difference between the runs, and can by itself fail a check.", "The onsets share the error of HSE06's gap. In our tests on 44 magnetic insulators of 3d metals, HSE06 missed the measured gap, mostly an edge of absorption, by 0.7 eV on average, and was usually too wide.", "The remaining notes are on the crystal's structure and ground state.", "In our tests on five chlorides and bromides, the gap in r²SCAN with a U was up to 1.5 eV too narrow.", "r²SCAN+U+rVV10 can choose the wrong magnetic order, or give one to a crystal that really has none."], "caution": "Some of these results are doubtful; see the notes after them.", "values": {"refractive_index_at_long_wavelengths": 2.2, "electronic_permittivity": 4.88, "refractive_index_at_589_nm": 2.14, "refractive_index_at_589_nm_by_polarisation": {"at 31° from b": 1.93, "at 23° from c": 2.02, "at 27° from a": 2.46}, "birefringence_at_long_wavelengths": 0.487, "birefringence_at_589_nm": 0.528, "abbe_number": null, "onset_of_direct_absorption_at_1_per_μm_eV": 1.36, "onset_above_band_gap_eV": 0.02, "onset_of_direct_absorption_at_10_per_μm_eV": 1.47, "direct_absorption_at_589_nm_per_μm": 6.2, "efficiency_of_an_ideal_solar_cell_0.5_μm_thick_by_direct_absorption_percent": 32.9}, "structure": {"cell": {"a": 6.329, "b": 6.693, "c": 7.933, "alpha": 91.32, "beta": 95.95, "gamma": 96.78}, "sites": [["Li", "1a", 0, 0, 0], ["Fe", "2i", 0.3441, 0.8202, 0.7476], ["Br", "2i", 0.1933, 0.634, 0.4942], ["Br", "2i", 0.2295, 0.6703, 0.989], ["Br", "2i", 0.2389, 0.1437, 0.7557], ["Br", "2i", 0.2891, 0.1663, 0.2697]], "relaxed_in": "r²SCAN+U+rVV10 (U = 2.5 eV on Fe)", "starting_structure": "a calculated one from the Alexandria database"}, "ground_state": {"method": "r²SCAN+U+rVV10", "program": "dft", "energy_above_hull_meV_per_atom": 93, "magnetic_order": "antiferromagnetic"}, "notes_on_the_results": {"notes": ["Every transition is moved up by 0.71 eV, which makes the least direct gap 1.36 eV, as in HSE06. That is also its band gap, to within 0.02 eV.", "The transition across r²SCAN+U+rVV10's least direct gap is weak: its Kane energy 2|p|²/m is 0.02 eV, as a mean over polarisations. No transition at that point up to 3.0 eV higher has a mean Kane energy of 1 eV.", "Some polarisation reaches 1 per μm at 1.36 eV, and at 1.46 eV all of them do, a spread of 0.10 eV. The first polarisation lies at 45° from a and the last at 41° from a, 86° apart.", "Up to 8 eV, the mean ε₂, smoothed by 0.1 eV, has peaks of 3.1 at 1.5 eV, 5.1 at 3.3 eV, 1.1 at 6.5 eV and 1.0 at 7.0 eV.", "Light of 589 nm lies above the direct gap, so the index there is the real part of a complex one, which we haven't tested and which can change fast with the wavelength. The mean index rises by 0.1436 from 656 to 486 nm, for an Abbe number of 8.0, which doesn't count, since the crystal absorbs at or near those wavelengths.", "The mean indices, the absorption, its onsets and the efficiency are from n and k averaged over the three principal polarisations, whose permittivities are the eigenvalues of the complex tensor. The electronic permittivity is the mean of those eigenvalues in the static limit, and so needn't be the mean index squared. At 589 nm the three polarisations have indices of 1.93, 2.05 and 2.45, and coefficients 4πk/λ of 1.6, 1.2 and 16 per μm. The principal polarisations aren't all linear here, so their indices differ from those of linear ones, which give the birefringence. The onsets that are given for single polarisations are for linear ones, which needn't be these. Where the polarisations differ much, a real film or powder can be far from their mean, depending on its grains' size and orientation.", "Sunlight (AM1.5G) offers 35.0 mA/cm² above the band gap of 1.34 eV, of which a film 500 nm thick on a mirror, with no reflection at its front, absorbs 34.2. With only the radiative loss of a perfect absorber with that gap, a film's efficiency would be 32.9%. That is as uncertain as the absorption near the edge.", "The shift exceeds the gap that it corrects, so the strength of the absorption near the edge is uncertain. Where that absorption is strong, the index is uncertain too, even at long wavelengths. In a magnet one shift for all transitions is crude, and those within an ion's own shell, which colour many such crystals, are missing. Local fields would lower the index and the absorption most for light polarised perpendicular to its chains.", "The remaining notes are on the crystal's structure and ground state.", "The crystal's relaxation began in space group C2/m with 11 atoms in the primitive cell, and didn't keep that symmetry."]}, "run_times": {"this_property": ["HSE06 single point with band energies (22 atoms, 12 k-points, bands at 10 k-points, spin-polarised): 2.0 min on 32 vCPUs (Intel Xeon).", "PBEsol+U single point (22 atoms, 8 k-points, spin-polarised): 15 s on 4 vCPUs (Intel Xeon).", "PBEsol+U single point (22 atoms, 8 k-points, spin-polarised): 17 s on 16 vCPUs (Intel Xeon).", "PBEsol+U search for the lowest filling of the orbitals (22 atoms, 8 k-points, spin-polarised, light settings): 19 s on 4 vCPUs (Intel Xeon).", "HSE06 single point with band energies (22 atoms, 12 k-points, bands at 10 k-points, spin-polarised): 7.8 min on 32 vCPUs (Intel Xeon).", "r²SCAN+U+rVV10 single point with independent-particle optics (22 atoms, 60 k-points, 136 empty bands, k·p interpolation between the k-points, spin-polarised): 36 min on 16 vCPUs (Intel Xeon).", "r²SCAN+U+rVV10 single point with independent-particle optics (22 atoms, 60 k-points, 1 k-point for the optics, 55 empty bands, spin-polarised): 8.4 min on 4 vCPUs (Intel Xeon).", "Together these used 15 vCPU-hours."]}}